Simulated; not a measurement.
{"film": "amorphous TiO₂", "guest": "Fe", "method": "Plane-wave PAW DFT in our DFT code, at Γ, in fixed periodic cells with one added atom of the guest. Many starts were proposed by a learned potential, and r²SCAN found every structure here, with a cutoff of 330 eV, coarse grids and a held total spin. Energies are single points at those structures, with a free spin and the program's search for lower electronic states, in r²SCAN, r²SCAN+rVV10 and PBEsol at 570 eV, and in HSE06 and DD-PBE0 at 510 eV. (The cutoffs are smooth, and the program's warnings quote their upper ends, 10% higher.) Another method may prefer another site, spin or path than r²SCAN's. DD-PBE0 is PBE0 with 1/ε∞ of exact exchange, here 0.18. A full shell with a wide gap was tested for a magnetic state only in r²SCAN. There is no spin–orbit coupling, and no thermal or zero-point term. A cell's highest filled and lowest empty Kohn–Sham levels are given where they lie at the guest, shifted for its images, which can put them outside the gap.", "cells": "The film is modelled by 6 periodic cells, with no surface, which were chosen from 8 for a low energy and a wide gap. First the learned potential PET-MAD-S 1.6 quenched them from the melt at a median rate of about 50 K/ps, with springs to keep hot anions from pairing. r²SCAN, in an earlier build of our DFT code, then aged each by keeping whichever of over 100 local disturbances lowered it, and r²SCAN+rVV10 relaxed it to zero stress. This record uses 3 of them.", "check_against_measurements": "We found no measured energy of solution or charge level to check these against. Ten ions' bonds in silica, two silicate glasses and As₂Se₃ were a mean of 3.7% from those in X-ray absorption, and mostly too long, which missed our mark of 3%. The measured ions have compensating charges nearby, which these lack, and six are in a glass of another composition.", "known_errors": "Cells scatter by a median 0.14 eV, and in 10 trials another seed's first search moved the stablest energy by a mean of 0.15 eV (each about 6% of a typical one), and at worst by 0.65 eV. In cells four times as large, 9 energies at charge +1 moved by a mean of 0.02 eV (about 1%), 16 at +2 by 0.10 eV (2%), and 10 at higher charges by 0.25 eV (5%), and at worst by 0.53 eV. About a tenth of charged sites have a potential that is centred away from the guest, and can be further off. VASP's r²SCAN, at the same structures, differed from 21 energies of solution by a mean of 0.04 eV (1.5%). A search twice as hard found a site over 0.1 eV lower for 16 of 81 charges, and ended that much higher for 3. Real films have rarer and deeper sites, and other defects, than a few small cells do, and their density may differ.", "film_alone": {"atoms_in_a_cell": {"O": 72, "Ti": 36}, "density_g_per_cm3": 3.83, "r²SCAN_permittivity_at_Γ_as_a_median_of_three_cells": {"static": 33.0, "optical": 5.44}, "gap_at_Γ_eV": {"r²SCAN": 3.01, "r²SCAN+rVV10": 3.01, "PBEsol": 2.63, "HSE06": 4.2, "DD-PBE0": 4.3}}, "definitions": "An energy of solution is that of moving one atom from its own crystal (ferromagnetic bcc Fe, relaxed in each semilocal method on a dense mesh), or from the vacuum, to the lowest site found in a cell. Any electrons go to or from the middle of that method's gap. A real contact sets another Fermi level, and each eV higher adds the charge × 1 eV, so a negative energy needn't mean that the metal dissolves. A charge is the whole cell's, and needn't be the guest's oxidation state. Its images are corrected by Kumagai and Oba's scheme. Charges from −1 to +3 were tried. A learned potential relaxed over 100 starts in a cell, in its voids and its bonds, and at each charge r²SCAN relaxed the lowest few and some others. In cell 1 r²SCAN also started from low sites found there for Rh, Ge and Au. In cell 2 r²SCAN also started from low sites found there for Ag, Cr and Au. In cell 3 r²SCAN also started from low sites found there for Mn, Pt and Cr. The guest replaces no atom, so a slow reaction with the film could end lower. A charge has values only if r²SCAN leaves no loose electron, hole or spin in the film in at least half of the cells, though the film's own bonds may take up or give a pair of electrons. A level under 0 or over the gap lies in a band. Two of the film's atoms count as bonded up to 0.33 Å over their covalent radii's sum, unless both are Si, Ge, B or P and they share two or more N, O or C neighbours. A bond is listed as broken or made only if their distance also changes by over 0.5 Å, and a metal's contacts with metals, Si or Ge aren't listed.", "stablest_charge_at_mid-gap": {"r²SCAN": "+3", "r²SCAN+rVV10": "+3", "PBEsol": "+3", "HSE06": "+3", "DD-PBE0": "+3"}, "its_mean_energy_of_solution_eV": {"from_its_crystal": {"r²SCAN": -2.87, "r²SCAN+rVV10": -2.95, "PBEsol": -1.75}, "from_the_free_atom": {"r²SCAN": -7.49, "r²SCAN+rVV10": -7.83, "PBEsol": -7.41, "HSE06": -7.09, "DD-PBE0": -6.93}}, "references'_moments_μB": {"the_free_atom": 4.0, "an_atom_of_its_crystal": {"r²SCAN": 2.6, "r²SCAN+rVV10": 2.6, "PBEsol": 2.1}}, "mean_charge_levels_over_the_valence_edge_eV": {"r²SCAN": {"+3/+2": 2.06}, "r²SCAN+rVV10": {"+3/+2": 2.05}, "PBEsol": {"+3/+2": 1.76}, "HSE06": {"+3/+2": 2.59}, "DD-PBE0": {"+3/+2": 2.59}}, "methods_agree_on": {"the_stablest_charge": true, "the_sign_from_its_crystal": true, "the_sign_from_the_free_atom": true}, "by_charge": {"+2": {"mean_from_its_crystal_eV": {"r²SCAN": -2.31, "r²SCAN+rVV10": -2.4, "PBEsol": -1.31}, "mean_from_the_free_atom_eV": {"r²SCAN": -6.94, "r²SCAN+rVV10": -7.28, "PBEsol": -6.97, "HSE06": -6.6, "DD-PBE0": -6.49}, "r²SCAN_lowest_sites": {"cell 1": {"from_its_crystal_eV": -2.1, "charge_correction_in_that_eV": 0.19, "film's_bonds_changed": {"broken": {"Ti–O": 3}, "made": {"Ti–O": 3}}, "neighbours_Å": "O 2.03, O 2.04, O 2.04, O 2.07", "guest's_Bader_charge_e": 1.52, "cell's_moment_μB": 4.0, "guest's_Hirshfeld_moment_μB": 3.64, "highest_filled_level": {"over_the_film's_valence_edge_eV": 2.21, "share_on_the_guest": 0.85}, "atoms_within_3.6_Å_of_the_guest_xyz": "O -0.75 -0.83 -1.69; O 1.72 1.09 0.14; O -0.67 1.76 0.79; O 0.29 -1.21 1.65; O -3.02 0.38 0.48; O -1.83 2.00 -1.48; O 2.58 -0.69 -1.67; Ti 0.73 2.99 0.85; O 0.53 0.88 3.16; Ti -1.72 0.57 -2.83; O -2.19 -1.26 2.29; Ti -2.49 2.32 0.31; Ti -0.51 -0.77 3.32; Ti 2.97 0.84 1.56; O -0.11 1.48 -3.17; O 0.57 3.28 -1.08; Ti -0.69 -2.55 -2.35"}, "cell 2": {"from_its_crystal_eV": -2.53, "charge_correction_in_that_eV": 0.23, "film's_bonds_changed": {"broken": {"Ti–O": 4}, "made": {"Ti–O": 4}}, "neighbours_Å": "O 1.97, O 1.97, O 2.00, O 2.02, O 2.06", "guest's_Bader_charge_e": 1.59, "cell's_moment_μB": 4.0, "guest's_Hirshfeld_moment_μB": 3.68, "highest_filled_level": {"over_the_film's_valence_edge_eV": 1.65, "share_on_the_guest": 0.55}, "atoms_within_3.6_Å_of_the_guest_xyz": "O -0.37 -0.12 -1.93; O 1.70 0.94 -0.30; O 0.82 -1.24 1.34; O -1.76 -0.28 0.94; O -0.20 1.72 1.13; Ti -2.06 1.66 0.45; O -1.23 2.45 -1.19; Ti 1.74 2.40 0.91; O 2.22 -1.15 -1.97; Ti -1.72 1.06 -2.46; Ti -2.46 -1.93 0.95; O -3.03 0.82 -0.99; Ti 2.57 -0.87 2.02; O -1.89 -2.75 -0.60; Ti 3.20 0.11 -1.16; Ti 0.77 -1.24 -3.09; O 2.55 1.10 2.13"}, "cell 3": {"from_its_crystal_eV": -2.31, "charge_correction_in_that_eV": 0.23, "film's_bonds_changed": "none", "neighbours_Å": "O 2.00, O 2.05, O 2.09, O 2.12, O 2.12, O 2.37, O 2.54", "guest's_Bader_charge_e": 1.53, "cell's_moment_μB": 4.0, "guest's_Hirshfeld_moment_μB": 3.6, "highest_filled_level": {"over_the_film's_valence_edge_eV": 1.99, "share_on_the_guest": 0.7}, "atoms_within_3.6_Å_of_the_guest_xyz": "O 1.76 -0.91 0.25; O -0.56 1.79 0.82; O -0.01 -0.94 -1.86; O -2.08 -0.03 -0.40; O 1.18 1.40 -1.07; O -1.12 -0.33 2.06; O -1.02 -2.32 0.10; Ti 2.75 0.54 -0.29; Ti -2.33 -1.31 1.07; Ti -1.77 -0.21 -2.33; Ti -2.03 2.19 -0.24; O 1.81 -0.01 2.63; O -1.72 1.77 -2.11; Ti 0.01 -2.95 -1.41; Ti -1.10 1.69 2.65; Ti 2.15 -1.64 2.06; O 0.43 -2.24 2.53; O 2.63 1.95 1.03; Ti 0.97 3.15 -1.36"}}}, "+3": {"mean_from_its_crystal_eV": {"r²SCAN": -2.87, "r²SCAN+rVV10": -2.95, "PBEsol": -1.75}, "mean_from_the_free_atom_eV": {"r²SCAN": -7.49, "r²SCAN+rVV10": -7.83, "PBEsol": -7.41, "HSE06": -7.09, "DD-PBE0": -6.93}, "r²SCAN_lowest_sites": {"cell 1": {"from_its_crystal_eV": -2.67, "charge_correction_in_that_eV": 0.4, "film's_bonds_changed": {"broken": {"Ti–O": 3}, "made": {"Ti–O": 5}}, "neighbours_Å": "O 1.84, O 1.89, O 1.97, O 2.02, O 2.06", "guest's_Bader_charge_e": 1.84, "cell's_moment_μB": 5.0, "guest's_Hirshfeld_moment_μB": 4.02, "highest_filled_level": {"over_the_film's_valence_edge_eV": 0.45, "share_on_the_guest": 0.31}, "lowest_empty_level": {"over_the_film's_valence_edge_eV": 2.2, "share_on_the_guest": 0.67}, "atoms_within_3.6_Å_of_the_guest_xyz": "O -1.15 1.39 -0.37; O 0.70 -0.94 -1.48; O -0.79 -0.53 1.73; O 1.35 1.50 -0.12; O 1.61 -0.94 0.89; Ti 2.82 0.26 -0.53; Ti 0.10 2.95 -0.50; Ti 1.72 -2.53 -0.32; Ti 1.09 -0.69 2.79; O -0.03 -3.07 0.27; O 1.06 1.19 2.83; O -0.72 1.11 -2.98; Ti -2.11 1.76 -2.00; O -2.35 -2.48 0.33; Ti -2.32 0.04 2.54; O -1.36 -2.22 -2.32"}, "cell 2": {"from_its_crystal_eV": -2.99, "charge_correction_in_that_eV": 0.43, "film's_bonds_changed": {"broken": {"Ti–O": 4}, "made": {"Ti–O": 3}}, "neighbours_Å": "O 1.87, O 1.90, O 1.97, O 1.97, O 2.06", "guest's_Bader_charge_e": 1.86, "cell's_moment_μB": 5.0, "guest's_Hirshfeld_moment_μB": 4.03, "highest_filled_level": {"over_the_film's_valence_edge_eV": 0.23, "share_on_the_guest": 0.31}, "lowest_empty_level": {"over_the_film's_valence_edge_eV": 2.06, "share_on_the_guest": 0.63}, "atoms_within_3.6_Å_of_the_guest_xyz": "O 0.76 -1.19 1.23; O 1.57 1.02 -0.34; O -0.49 -0.09 -1.90; O -1.81 -0.19 0.76; O -0.31 1.73 1.08; Ti -2.21 1.82 0.37; O -1.25 2.43 -1.15; O 2.09 -1.08 -1.98; Ti 1.60 2.50 0.88; Ti -2.56 -1.84 0.87; Ti -1.81 1.14 -2.50; Ti 3.09 0.18 -1.20; Ti 2.53 -0.78 2.02; O 2.41 1.18 2.08; Ti 0.65 -1.18 -3.12; O -2.02 -2.70 -0.65; O -3.18 0.96 -1.03; Ti 0.31 -3.00 1.94"}, "cell 3": {"from_its_crystal_eV": -2.94, "charge_correction_in_that_eV": 0.48, "film's_bonds_changed": {"broken": {"Ti–O": 8}, "made": {"Ti–O": 6}}, "neighbours_Å": "O 1.86, O 1.89, O 1.98, O 1.98, O 1.99", "guest's_Bader_charge_e": 1.9, "cell's_moment_μB": 5.0, "guest's_Hirshfeld_moment_μB": 4.04, "highest_filled_level": {"over_the_film's_valence_edge_eV": 0.31, "share_on_the_guest": 0.33}, "lowest_empty_level": {"over_the_film's_valence_edge_eV": 2.27, "share_on_the_guest": 0.71}, "atoms_within_3.6_Å_of_the_guest_xyz": "O 0.62 1.23 -1.26; O 1.33 0.09 1.34; O -1.70 0.18 -1.00; O 0.29 -1.75 -0.88; O -1.39 0.25 1.40; Ti -3.12 -0.06 0.28; O -2.50 -2.05 -0.06; Ti 2.00 1.15 -2.34; Ti -1.53 -2.47 -1.67; Ti 1.44 -1.02 2.99; Ti -2.06 0.66 -2.75; Ti 2.93 1.14 1.54; Ti 1.37 -2.35 -2.24; O 3.27 0.28 -1.40; O -0.45 -1.51 3.20; O 1.36 -0.74 -3.22; O -0.09 2.83 2.19"}}}}, "charges_with_no_value": {"−1": "In r²SCAN an electron lies in the film, away from the guest, in most or all of the cells.", "0": "In r²SCAN an electron lies in the film, away from the guest, in most or all of the cells.", "+1": "In r²SCAN an electron lies in the film, away from the guest, in most or all of the cells."}, "run_times": ["the guest's starting places, by geometry alone, 3 runs: 5 to 7 s each on 4 vCPUs (AMD EPYC 9755).", "relaxations with a learned potential, and not DFT, 30 runs (109 atoms): 6 to 18 s each on one shared H100.", "relaxations at each charge, in r²SCAN at the searches' cutoff, in our DFT code, 3 runs (109 atoms): 150 to 211 s each on one H100.", "relaxations at each charge, in r²SCAN at the searches' cutoff, in our DFT code, 6 runs (109 atoms): 808 to 1,203 s each on 4 vCPUs (AMD EPYC 9755).", "single points in r²SCAN, then r²SCAN+rVV10, then PBEsol, with the search for lower states, in our DFT code, 9 runs (108 to 109 atoms): 77 to 728 s each on 8 vCPUs (AMD EPYC, AMD EPYC 9755).", "single points in HSE06, then DD-PBE0, with the search for lower states, in our DFT code, 3 runs (108 atoms): 14 to 15 s each on one H200.", "relaxations of the film with the guest taken out, in r²SCAN at the searches' cutoff, in our DFT code, 4 runs (108 atoms): 119 to 256 s each on 4 vCPUs (AMD EPYC 9755).", "single points in r²SCAN, with the search for lower states, in our DFT code, 3 runs (108 atoms): 71 to 209 s each on 8 vCPUs (AMD EPYC 9755).", "single points in HSE06, then DD-PBE0, with the search for lower states, in our DFT code, 6 runs (109 atoms): 28 to 46 s each on one H100.", "the free atom in r²SCAN, in our DFT code (1 atoms): 56 s on 8 vCPUs (AMD EPYC).", "the free atom in r²SCAN+rVV10, in our DFT code (1 atoms): 90 s on 8 vCPUs (AMD EPYC).", "the free atom in PBEsol, in our DFT code (1 atoms): 75 s on 8 vCPUs (AMD EPYC).", "the free atom in HSE06, in our DFT code (1 atoms): 60 s on 8 vCPUs (AMD EPYC).", "the free atom in DD-PBE0, in our DFT code (1 atoms): 78 s on 8 vCPUs (AMD EPYC 9755).", "the guest's own crystal, relaxed in r²SCAN, in our DFT code (1 atoms): 8 s on 8 vCPUs (AMD EPYC).", "the guest's own crystal, relaxed in r²SCAN+rVV10, in our DFT code (1 atoms): 10 s on 8 vCPUs (AMD EPYC).", "the guest's own crystal, relaxed in PBEsol, in our DFT code (1 atoms): 7 s on 8 vCPUs (AMD EPYC)."]}